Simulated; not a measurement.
{"formula": "Al8SbAs7", "space_group": "F-43m", "property": "a dopant's or impurity's charge states, levels and formation energy", "of": {"defect": "Ta on Al's site", "site": ["Al", "16e", 0.6246, 0.6246, 0.6246]}, "series": ["Guests on Al's site in Al8SbAs7 (F-43m)", "Ta on Al's site in different crystals"], "results": {"r²SCAN": {"method": {"name": "r²SCAN supercell at one k-point, searched from several starting structures in PBEsol, corrected for its size, and set against HSE06's band edges, with the energies of the states that are stable or nearly so from a larger supercell of 128 atoms at four k-points", "program": "VASP 6.6.1 for the supercells and the alignment of the band edges, and our DFT code for the host's permittivities, gap in HSE06 and competing phases, with our own scripts for the search, the relaxations and the size correction", "known_error": "As it's run here, against 33 measured levels of 4d and 5d metals on a site (21 in Si or Ge), this method was 0.18 eV off on average, or 14% of the gap (35% at worst), and mostly too high, where guessing mid-gap is 26% off. Any that it didn't find in the gap (5) count as at its edge. That passed our mark. The tests of the method as it's run here weren't blind: the calculation, and our rules for which values count, were refined after results on those cases had been seen, though nothing was fitted to them. Formation energies were checked only for 8 interstitial 3d metals in Si, and were 0.43 eV (16%) from measured ones on average, and mostly too low.", "formation_energies": "They are VASP's, all shifted by under 0.01 eV, which is our DFT code's difference from it on single points at a charge of 0, each with its own elements. That is because VASP's PAW files here are lighter."}, "values": {"host_band_gap_in_HSE06_eV": 1.65, "stable_charges": [2, 1, 0], "transition_levels": [{"charges": "+2/+1", "above_valence_band_eV": 0.3, "below_conduction_band_eV": 1.35}, {"charges": "+1/0", "above_valence_band_eV": 0.77, "below_conduction_band_eV": 0.89}], "formation_energy_with_fermi_level_at_valence_band_top_eV": {"+2": 1.61, "+1": 1.91, "0": 2.68, "-1": 4.69}, "formation_energy_with_fermi_level_in_mid_gap_eV": 2.68, "growth_for_these_energies": {"favours_the_defect": "most", "chemical_potentials_from_elements_at_0_K_eV": {"Ta": -0.38, "Al": -0.37}, "in_equilibrium_with": ["the phases into which the crystal would decompose, in its place", "solid AlAs from the Materials Project", "solid TaAs from the Materials Project"]}, "unpaired_electrons": {"+2": 0, "+1": 1, "0": 2}, "capture_of_a_carrier": {"check_of_the_relaxation_energy": {"method": "r²SCAN in VASP, on its own structures, corrected for each cell's size", "in_the_first_supercell_at_one_k_point_eV": 0.12, "in_128_atoms_with_four_k_points_eV": 0.13}, "charge_before": 1, "captures": "electron", "zero_phonon_line_eV": 0.89, "relaxation_energy_eV": 0.12, "mean_phonon_energy_meV": 38, "huang_rhys_factor": 3.2, "classical_barrier_to_nonradiative_capture_eV": 1.19, "emission_peak_if_radiative_eV": 0.77, "emission_width_at_300_K_eV": 0.2}}, "bader_charges": {"method": "Bader's partition of r²SCAN's density in our DFT code, on VASP's structures and spins, in units of e. They are usually much smaller than formal charges.", "by_the_cell's_charge": {"+2": {"guest": 1.61, "atom_that_it_replaces": 2.09, "nearest_neighbours": [{"element": "As", "count": 4, "mean_charge": -1.68, "in_the_perfect_crystal": -2.09}]}, "+1": {"guest": 1.48, "atom_that_it_replaces": 2.09, "nearest_neighbours": [{"element": "As", "count": 4, "mean_charge": -1.78, "in_the_perfect_crystal": -2.09}]}, "0": {"guest": 1.3, "atom_that_it_replaces": 2.09, "nearest_neighbours": [{"element": "As", "count": 4, "mean_charge": -1.88, "in_the_perfect_crystal": -2.09}]}}}, "second_code": {"method": "Our DFT code repeated the stable states in r²SCAN as single points on VASP's structures and spins, with its own PAW files and its own energies of the elements. It then searched each for a lower electronic state, with the spin free and the atoms held. The structures, the band edges, any change in a larger supercell and any hydrogen-like estimate are taken from the first calculation, so those aren't checked.", "levels_above_valence_band": {"(+2/+1)": {"VASP_eV": 0.3, "dft_eV": 0.3, "difference_as_percent_of_the_gap": -0.1}, "(+1/0)": {"VASP_eV": 0.77, "dft_eV": 0.77, "difference_as_percent_of_the_gap": 0.2}}, "formation_energy_from_the_elements_in_mid_gap": {"VASP_eV": 2.66, "dft_eV": 2.66, "difference_as_percent": 0.1}, "search_by_charge": {"+2": "It found no state more than 0.05 eV lower.", "+1": "It found no state more than 0.05 eV lower.", "0": "It found no state more than 0.05 eV lower."}}, "g0w0": {"method": "Our DFT code ran G₀W₀ from r²SCAN, without spin–orbit coupling, on the host's own cell, with a k-mesh of 2×2×2, and on the defect's closed shells, with the supercell's 64 sites and one k-point. A closed shell's quasiparticle gives the level with the atoms held, and our own code corrects that for the cell's size, taking its charge as a point. VASP's energy of the relaxation that follows is added where an electron leaves, and subtracted where one arrives. A level that takes several electrons at once is the mean of its steps. These levels weren't converged in the cell's size or checked against measurements, and a d or f level can depend strongly on the functional from which G₀W₀ starts.", "host's_gap_eV": 1.96, "levels": {"(+2/+1)": {"r²SCAN's_level_as_percent_of_HSE06's_gap": 18, "G₀W₀'s_level_above_its_valence_band_eV": 0.47, "as_percent_of_its_gap": 24, "steps": [{"from_charge": 2, "to_charge": 1, "G₀W₀'s_level_with_the_atoms_held_eV": 0.62, "r²SCAN's_relaxation_energy_eV": 0.12, "change_in_a_larger_supercell_eV": -0.03}]}}}}, "HSE06": {"method": {"name": "HSE06 supercell at one k-point, with the atoms relaxed from where r²SCAN left them after a search in PBEsol, and corrected for its size, with r²SCAN's changes of energy in a larger supercell of 128 atoms at four k-points", "program": "Our DFT code, after the semilocal runs in VASP 6.6.1, with our own scripts for the search, the relaxations and the size correction", "known_error": "As it's run here, against 33 measured levels of 4d and 5d metals on a site (21 in Si or Ge), this method was 0.12 eV off on average, or 10% of the gap (32% at worst), and mostly too high, where guessing mid-gap is 26% off. Any that it didn't find in the gap (6) count as at its edge. That passed our mark. The tests of the method as it's run here weren't blind: the calculation, and our rules for which values count, were refined after results on those cases had been seen, though nothing was fitted to them."}, "values": {"host_band_gap_eV": 1.66, "stable_charges": [2, 1, 0], "transition_levels": [{"charges": "+2/+1", "above_valence_band_eV": 0.16, "below_conduction_band_eV": 1.51}, {"charges": "+1/0", "above_valence_band_eV": 0.71, "below_conduction_band_eV": 0.95}], "capture_of_a_carrier": {"check_of_the_relaxation_energy": {"method": "r²SCAN in VASP, on its own structures, corrected for each cell's size", "in_the_first_supercell_at_one_k_point_eV": 0.12, "in_128_atoms_with_four_k_points_eV": 0.13}, "charge_before": 1, "captures": "electron", "zero_phonon_line_eV": 0.95, "relaxation_energy_eV": 0.12, "mean_phonon_energy_meV": 38, "huang_rhys_factor": 3.2, "classical_barrier_to_nonradiative_capture_eV": 1.43, "emission_peak_if_radiative_eV": 0.83, "emission_width_at_300_K_eV": 0.2}}}, "DD-RSH-CAM": {"method": {"name": "DD-RSH-CAM supercell at one k-point, with the atoms relaxed from where r²SCAN left them after a search in PBEsol, and corrected for its size, with r²SCAN's changes of energy in a larger supercell of 128 atoms at four k-points", "program": "Our DFT code, after the semilocal runs in VASP 6.6.1, with our own scripts for the search, the relaxations and the size correction", "known_error": "As it's run here, against 31 measured levels of 4d and 5d metals on a site (21 in Si or Ge), this method was 0.17 eV off on average, or 13% of the gap (32% at worst), and mostly too high, where guessing mid-gap is 25% off. Any that it didn't find in the gap (6) count as at its edge. That passed our mark. It gave no value for 2 more. The tests of the method as it's run here weren't blind: the calculation, and our rules for which values count, were refined after results on those cases had been seen, though nothing was fitted to them."}, "values": {"host_band_gap_eV": 1.78, "stable_charges": [2, 1, 0], "transition_levels": [{"charges": "+2/+1", "above_valence_band_eV": 0.18, "below_conduction_band_eV": 1.61}, {"charges": "+1/0", "above_valence_band_eV": 0.7, "below_conduction_band_eV": 1.08}], "capture_of_a_carrier": {"check_of_the_relaxation_energy": {"method": "r²SCAN in VASP, on its own structures, corrected for each cell's size", "in_the_first_supercell_at_one_k_point_eV": 0.12, "in_128_atoms_with_four_k_points_eV": 0.13}, "charge_before": 1, "captures": "electron", "zero_phonon_line_eV": 1.08, "relaxation_energy_eV": 0.12, "mean_phonon_energy_meV": 38, "huang_rhys_factor": 3.3, "classical_barrier_to_nonradiative_capture_eV": 1.86, "emission_peak_if_radiative_eV": 0.96, "emission_width_at_300_K_eV": 0.2}}}}, "agreement": "The functionals r²SCAN, HSE06 and DD-RSH-CAM agree that this defect can turn positive (a donor level), and that it is stable at a charge of +2, +1 and 0. A level counts here however deep it is, and needn't dope the crystal. Of the levels that can be compared, (+2/+1) differs most: r²SCAN, HSE06 and DD-RSH-CAM put it 18%, 10% and 10% of the way up their gaps, and differ by 8% of the gap. These results aren't independent: the hybrids start from r²SCAN's structures and spins, or from each other's, and try no other charge, and r²SCAN takes HSE06's band edges.", "formation_energy_from_the_elements_in_mid_gap": {"about": "The guest comes from its element at 0 K, and any atom that it replaces returns to its own, so no compound limits their chemical potentials. The Fermi level is in the middle of HSE06's gap, and each method has its own lowest charge there. The elements have r²SCAN's structures and magnetic orders in each method, but for weak moments and moves worth under 0.05 eV, and any change that r²SCAN found in a larger supercell is added in each. Unless it's noted otherwise, the r²SCAN and rev-vdW-DF2 values are VASP's, shifted by our DFT code's difference from it on single points in r²SCAN. The HSE06 value comes from the same code and supercells as its levels, with no dispersion forces. The rev-vdW-DF2 value comes from single points in VASP on r²SCAN's structures and spins, at each charge within 0.5 eV of the lowest in r²SCAN. HSE06's and rev-vdW-DF2's formation energies haven't been checked against measurements. The charge in mid-gap is 0 in r²SCAN, 0 in HSE06, +1 in rev-vdW-DF2. HSE06's value rests on elemental Ta, and a hybrid is poorly suited to a metal with partly filled d bands.", "r²SCAN": {"program": "VASP, shifted towards our DFT code", "charge": 0, "energy_eV": 2.66}, "HSE06": {"program": "our DFT code", "charge": 0, "energy_eV": 2.7, "by_charge_with_fermi_level_at_valence_band_top_eV": {"+2": 1.83, "+1": 1.99, "0": 2.7}}, "rev-vdW-DF2": {"program": "VASP, shifted towards our DFT code", "charge": 1, "energy_eV": 2.99}, "agreement": {"on_the_sign": "they agree", "spread_eV": 0.33, "spread_as_percent_of_the_mean_size": 12}}, "explaining_quantities": {"about": "These are for the first supercell, and the charges that came out stable, except those whose energy is only an estimate. Each functional relaxes from the last one's structure, and stops once it's predicted to gain under 8 meV more (16 in r²SCAN, after its first step), so distances may be a few hundredths of an Å off its own minimum, or still the last one's. One k-point can split bonds that should be equal, by as much as 6% for a soft centre in a narrow gap, and so a splitting of that size doesn't show a real distortion. A guest's move off its site may be false too. Orbitals are Kohn–Sham ones at the supercell's one k-point, which misses the band edges, and count from that functional's own valence-band top with no correction for the cell's charge, so they aren't transition levels. The nearest atoms needn't all be bonded.", "host_band_edges_on_r²SCAN's_structure_with_the_mean_potentials_aligned": {"r²SCAN": {"valence_band_top_eV": 0.0, "conduction_band_bottom_eV": 1.37}, "HSE06": {"valence_band_top_eV": -0.25, "conduction_band_bottom_eV": 1.4}}, "host_static_permittivity_in_r²SCAN_principal_values": [10.5, 10.5, 10.5], "r²SCAN": {"moments_and_shares": "within VASP's atomic spheres", "nearest_atoms_of_the_replaced_atom_Å": {"As": [2.48, 2.48, 2.48, 2.49]}, "by_charge": {"+2": {"nearest_atoms_Å": {"As": [2.49, 2.5, 2.5, 2.51]}, "guest_off_its_site_Å": 0.05, "largest_move_of_a_host_atom_Å": 0.08, "the_cell's_moment_μB": 0, "highest_filled_orbital": {"eV": -0.25, "percent_on_the_guest": 2}, "lowest_empty_orbital": {"eV": 0.63, "percent_on_the_guest": 74}}, "+1": {"nearest_atoms_Å": {"As": [2.54, 2.54, 2.54, 2.54]}, "guest_off_its_site_Å": 0.03, "largest_move_of_a_host_atom_Å": 0.08, "the_cell's_moment_μB": 1, "moment_on_the_guest_μB": 0.68, "highest_filled_orbital": {"eV": 0.31, "percent_on_the_guest": 74}, "lowest_empty_orbital": {"eV": 0.75, "percent_on_the_guest": 76}}, "0": {"nearest_atoms_Å": {"As": [2.56, 2.56, 2.56, 2.58]}, "guest_off_its_site_Å": 0.01, "largest_move_of_a_host_atom_Å": 0.09, "the_cell's_moment_μB": 2, "moment_on_the_guest_μB": 1.23, "highest_filled_orbital": {"eV": 0.6, "percent_on_the_guest": 76}, "lowest_empty_orbital": {"eV": 1.67, "percent_on_the_guest": 44}}}}, "HSE06": {"moments_and_shares": "Hirshfeld's and Voronoi's, in our DFT code", "nearest_atoms_of_the_replaced_atom_Å": {"As": [2.48, 2.49, 2.49, 2.49]}, "by_charge": {"+2": {"nearest_atoms_Å": {"As": [2.49, 2.5, 2.5, 2.5]}, "guest_off_its_site_Å": 0.05, "largest_move_of_a_host_atom_Å": 0.09, "the_cell's_moment_μB": 0, "highest_filled_orbital": {"eV": -0.28, "percent_on_the_guest": 1}, "lowest_empty_orbital": {"eV": 1.04, "percent_on_the_guest": 52}}, "+1": {"nearest_atoms_Å": {"As": [2.53, 2.53, 2.53, 2.53]}, "guest_off_its_site_Å": 0.03, "largest_move_of_a_host_atom_Å": 0.07, "the_cell's_moment_μB": 1, "moment_on_the_guest_μB": 0.79, "highest_filled_orbital": {"eV": 0.14, "percent_on_the_guest": 49}, "lowest_empty_orbital": {"eV": 1.23, "percent_on_the_guest": 54}}, "0": {"nearest_atoms_Å": {"As": [2.55, 2.55, 2.55, 2.56]}, "guest_off_its_site_Å": 0.01, "largest_move_of_a_host_atom_Å": 0.08, "the_cell's_moment_μB": 2, "moment_on_the_guest_μB": 1.48, "highest_filled_orbital": {"eV": 0.5, "percent_on_the_guest": 54}, "lowest_empty_orbital": {"eV": 1.99, "percent_on_the_guest": 18}}}}, "DD-RSH-CAM": {"moments_and_shares": "Hirshfeld's and Voronoi's, in our DFT code", "nearest_atoms_of_the_replaced_atom_Å": {"As": [2.48, 2.49, 2.49, 2.49]}, "by_charge": {"+2": {"nearest_atoms_Å": {"As": [2.49, 2.5, 2.5, 2.5]}, "guest_off_its_site_Å": 0.06, "largest_move_of_a_host_atom_Å": 0.09, "the_cell's_moment_μB": 0, "highest_filled_orbital": {"eV": -0.28, "percent_on_the_guest": 1}, "lowest_empty_orbital": {"eV": 1.19, "percent_on_the_guest": 51}}, "+1": {"nearest_atoms_Å": {"As": [2.53, 2.53, 2.53, 2.53]}, "guest_off_its_site_Å": 0.03, "largest_move_of_a_host_atom_Å": 0.07, "the_cell's_moment_μB": 1, "moment_on_the_guest_μB": 0.8, "highest_filled_orbital": {"eV": 0.02, "percent_on_the_guest": 47}, "lowest_empty_orbital": {"eV": 1.35, "percent_on_the_guest": 52}}, "0": {"nearest_atoms_Å": {"As": [2.56, 2.56, 2.56, 2.57]}, "guest_off_its_site_Å": 0.01, "largest_move_of_a_host_atom_Å": 0.08, "the_cell's_moment_μB": 2, "moment_on_the_guest_μB": 1.5, "highest_filled_orbital": {"eV": 0.35, "percent_on_the_guest": 52}, "lowest_empty_orbital": {"eV": 2.11, "percent_on_the_guest": 16}}}}}, "structure": {"host": {"relaxed_in": "r²SCAN", "relaxed_by": "our DFT code", "cell": {"a": 11.485}, "sites": [["Al", "16e", 0.13, 0.13, 0.13], ["Al", "16e", 0.6246, 0.6246, 0.6246], ["Sb", "4a", 0, 0, 0], ["As", "4b", 0.5, 0.5, 0.5], ["As", "24g", 0.5005, 0.25, 0.25]], "starting_structure": "an ordered model of a disordered alloy, made by putting other elements into a structure from the Materials Project or the Crystallography Open Database and relaxing it with the learned potential PET-OMat"}, "defect_in_r²SCAN": {"supercell_vectors_Å": [[0.0, 11.485, 0.0], [-11.485, 0.0, 0.0], [0.0, 0.0, 11.485]], "the_16_nearest_atoms_from_the_guest_by_charge_Å": {"+2": [["As", 1.45, 1.45, -1.41], ["As", -1.42, -1.42, -1.49], ["As", 1.5, -1.4, 1.43], ["As", -1.4, 1.5, 1.43], ["Al", -2.88, -2.88, 0.02], ["Al", 0.06, -2.94, 2.83], ["Al", -2.94, 0.06, 2.83], ["Al", 0.08, -2.87, -2.93], ["Al", -2.88, 0.08, -2.93], ["Al", 2.89, -2.94, -0.01], ["Al", -2.94, 2.89, -0.01], ["Al", 2.96, 0.08, 2.9], ["Al", 0.08, 2.96, 2.9], ["Al", 2.88, 0.05, -2.99], ["Al", 0.05, 2.88, -2.99], ["Al", 2.95, 2.95, 0.04]], "+1": [["As", 1.47, 1.49, -1.43], ["As", -1.45, 1.52, 1.42], ["As", -1.46, -1.47, -1.46], ["As", 1.5, -1.46, 1.44], ["Al", -2.94, 0.06, 2.81], ["Al", 0.05, -2.94, 2.82], ["Al", -2.87, 0.04, -2.91], ["Al", 0.03, -2.88, -2.91], ["Al", -2.9, -2.9, 0.0], ["Al", 2.92, 0.04, 2.88], ["Al", 0.04, 2.93, 2.89], ["Al", 2.84, 0.06, -2.97], ["Al", 2.87, -2.96, 0.01], ["Al", 0.05, 2.86, -2.98], ["Al", -2.96, 2.88, 0.01], ["Al", 2.93, 2.93, 0.01]], "0": [["As", -1.47, -1.47, -1.49], ["As", -1.48, 1.49, 1.47], ["As", 1.49, -1.48, 1.47], ["As", 1.49, 1.49, -1.49], ["Al", -2.88, -2.88, -0.01], ["Al", 0.06, -2.95, 2.83], ["Al", -2.95, 0.06, 2.83], ["Al", 0.01, -2.89, -2.9], ["Al", -2.88, 0.01, -2.9], ["Al", 2.84, -2.95, 0.04], ["Al", -2.95, 2.84, 0.04], ["Al", 0.0, 2.9, 2.89], ["Al", 2.9, 0.0, 2.89], ["Al", 2.84, 0.06, -2.97], ["Al", 2.9, 2.9, -0.02], ["Al", 0.06, 2.84, -2.97]]}}}, "notes": {"on all the methods": ["Charges from +2 to −2 were calculated, in a supercell of 64 atoms whose images lie 11.5 Å apart. There, at one mean-value k-point, away from Γ, VASP relaxed 74 defect structures with PBEsol, and then, with r²SCAN, the best at each charge that the defect held. A relaxation stops, often at its first step in the second functional, once it is predicted to gain under 4 meV more in the first or 8 meV in the second (16 after its first step), and that gain is counted. One that runs out of steps may have up to 50 meV left. The size correction (after Kumagai and Oba) uses a static permittivity of 10.5. Of the structures in PBEsol, 16 began from random distortions on the reported site, at charges of +2, +1, 0 and −1. Where PBEsol left other forms near the best there, the lowest few were relaxed in r²SCAN too. That stage found no clearly lower state that is counted. Each of two sites of Al had its own search through the charges. The numbers here are for the site Al2, on which the defect costs least in r²SCAN, to within 0.05 eV, at a charge of 0.", "The levels on the other site are only for information, and are from r²SCAN's energies in the first supercell, counted from HSE06's valence-band top. On Al1 it costs 0.01 eV less in mid-gap, and has (+2/+1) at 0.49 eV; (+1/0) at 0.98 eV.", "Only the nearest neighbours are listed, so longer bonds may be left out.", "An element's sites are numbered in the order in which the structure lists them.", "Every value leaves out spin–orbit coupling, which in r²SCAN narrows the host's gap by 0.13 eV (9%). It is strong in the 5d shell of Ta, so any level or spin that involves that shell is less sure.", "The host was relaxed with its symmetry kept. On a coarser k-mesh that both codes took, VASP's gap with the supercell's PAW files differs from our DFT code's in HSE06 by +0.020 eV (+1.2%), and in DD-RSH-CAM by +0.085 eV (+4.8%). The conduction-band bottom is set by our DFT code's gap, so depths below it from VASP's cells would change by as much against VASP's own.", "DD-RSH-CAM's share of exact exchange comes from the electronic permittivity in r²SCAN, and wasn't made self-consistent. Fitted to the screening in the random-phase approximation on r²SCAN's bands, its inverse range is 1.18 Å⁻¹.", "The search can still miss a lower structure. In 91 settled defects of a random sample, twelve further random starting structures at each charge that they held lowered the least energy at some Fermi level by over 0.1 eV in 11, in r²SCAN's first supercell. The median of those falls was 0.4 eV (17% of the gap), and the largest 1.9 eV. Counting unstable charges too, 27 of 424 states fell by over 0.1 eV. This record's values include no such further random structures.", "To scale any error here, 0.1 eV is 6% of this crystal's gap in HSE06. The tests and other runs of ours that the methods' notes cite mostly used earlier builds of the programs."], "on r²SCAN": ["Aligned by the mean electrostatic potential, HSE06's valence-band top lies 0.25 eV below r²SCAN's, and its conduction-band bottom 0.03 eV above r²SCAN's, whose gap is 1.37 eV with the supercell's settings. Unless it is said below, a deep level stays put while those edges move, so its depth changes by that edge's shift.", "With r²SCAN, VASP also relaxed the states that are stable or nearly so in a larger supercell, of 128 atoms whose images lie 16.2 Å apart, and corrected them likewise. That changed their energies by +0.04 eV at +2, +0.01 eV at +1 and +0.01 eV at 0. In that cell they and the perfect crystal were last relaxed with four k-points in place of one, which by itself changed their energies by up to 0.02 eV. The results include those changes, while the structures and the relaxation that follows a capture are the first cell's. Any other charge takes the change of the nearest one that was repeated. Counting from the valence-band top, the first cell alone gave (+2/+1) at 0.34 eV; (+1/0) at 0.77 eV.", "No negative state was found to be stable in the gap (though the crossing (0/−1) lies only 0.36 eV inside the conduction band).", "At a charge of +2, it has 4 As at 2.50 Å, where Al had 4 As at 2.48 Å. At a charge of +1, with one unpaired electron and 84% of the atoms' spin on one Ta, it has 4 As at 2.54 Å, where Al had 4 As at 2.48 Å. At a charge of 0, with two unpaired electrons and 84% of the atoms' spin on one Ta, it has 4 As at 2.57 Å, where Al had 4 As at 2.48 Å.", "These energies put the crystal 20 meV per atom above its competing phases of other formulas, which is within the functional's error, so it is taken as level with them, which narrows the chemical potentials' range or fixes them.", "At a charge of +1 the defect can capture an electron from the conduction-band bottom, which frees 0.89 eV. The atoms then move, by 1.1 amu^½ Å in mass-weighted distance, and give 0.12 eV to phonons, so the emission peaks at 0.77 eV. Of that relaxation, 0.03 eV is the correction for the cell's size, mostly for the ions' polarisation beyond it. The motion and its forces are only those within the cell. By the forces that set off that motion, the phonons' mean energy is 38 meV, and so the Huang–Rhys factor is 3.2. That makes the band 0.16 eV wide at half its height in the cold, and 0.20 eV at 300 K. The two states' parabolas cross 1.2 eV up, which is the classical barrier to capture without light. Any error in HSE06's gap passes into these energies. Stiff modes rule the phonons' mean energy, so the Huang–Rhys factor is a lower bound. This isn't the light of a transition within Ta's own d or f shells, which wasn't calculated. In our tests of an earlier version of this method in GaN, emission peaks were 0.15 to 0.9 eV too low, or 4 to 26% of its gap.", "Where Ta has a partly filled d or f shell, its levels are less sure, since r²SCAN misplaces such a shell.", "With the Fermi level at the valence-band top, the formation energy is 7.05 eV at a charge of −2. By these runs that charge is never stable, and in a larger cell the defect may not keep it.", "At a charge of −1, where it isn't stable, the last carriers may be the band's own, which only so small a cell holds near the defect.", "The chemical potentials rest on energies at 0 K in r²SCAN, by our DFT code, of the elements, the host and any competing phases, each relaxed within its symmetry and searched for lower magnetic states in small cells. Those phases were picked from lists of known and predicted crystals by earlier calculations and learned potentials' estimates, so one may have been missed. Unmeasured cells that seem to be only the host with a little of the guest weren't counted.", "The formation energy depends only on the difference between the two chemical potentials, and other pairs may give the same."], "on HSE06": ["Our DFT code then relaxed the perfect cell and five of the defect's structures in HSE06, on the same lattice. The perfect cell's atoms moved by up to 0.01 Å, which gained 0.00 eV, and the defect's structures were given the same moves beforehand. The valence-band top and the gap of 1.66 eV are HSE06's by our DFT code for the crystal's own cell, whose atoms were relaxed likewise, but on a k-mesh and with its symmetry kept. That widened the gap by 0.01 eV.", "At each structure's end our DFT code searched for a lower electronic state, with the net spin free. The atoms were held in that search, so it can miss a state that is lower only once they have moved. For the states that count it found none more than 0.03 eV lower.", "With r²SCAN, VASP also relaxed the states that are stable or nearly so in a larger supercell, of 128 atoms whose images lie 16.2 Å apart, and corrected them likewise. That changed their energies by +0.04 eV at +2, +0.01 eV at +1 and +0.01 eV at 0. In that cell they and the perfect crystal were last relaxed with four k-points in place of one, which by itself changed their energies by up to 0.02 eV. HSE06 wasn't run in that cell, and its energies at those charges are given the same changes. Any other charge takes the change of the nearest one that was repeated.", "As the Fermi level rises through the gap, the defect's charge goes from +2 to +1, then 0. (+2/+1) lies 0.16 eV above the valence-band top and 1.51 eV below the conduction-band bottom. (+1/0) lies 0.71 eV above the valence-band top and 0.95 eV below the conduction-band bottom. No negative state was found to be stable in the gap (though the crossing (0/−1) lies only 0.27 eV inside the conduction band).", "Counting from the valence-band top, the study from r²SCAN's energies, in HSE06's gap of 1.65 eV on r²SCAN's structure, has (+2/+1) at 0.30 eV; (+1/0) at 0.76 eV.", "At a charge of +2, it has 4 As at 2.49 Å, where Al had 4 As at 2.49 Å. At a charge of +1, with one unpaired electron and 78% of the atoms' spin on one Ta, it has 4 As at 2.53 Å, where Al had 4 As at 2.49 Å. At a charge of 0, with two unpaired electrons and 74% of the atoms' spin on one Ta, it has 4 As at 2.56 Å, where Al had 4 As at 2.49 Å.", "The defect's own relaxation in HSE06 gained 0.01 eV at +2, 0.02 eV at +1, 0.02 eV at 0, 0.02 eV at −1 and 0.02 eV at −2.", "At a charge of +1 the defect can capture an electron from the conduction-band bottom, which frees 0.95 eV. The atoms then move, by 1.2 amu^½ Å in mass-weighted distance, and give 0.12 eV to phonons, so the emission peaks at 0.83 eV. Of that relaxation, 0.03 eV is the correction for the cell's size, mostly for the ions' polarisation beyond it. The motion and its forces are only those within the cell. By the forces that set off that motion, the phonons' mean energy is 38 meV, and so the Huang–Rhys factor is 3.2. That makes the band 0.16 eV wide at half its height in the cold, and 0.20 eV at 300 K. The two states' parabolas cross 1.4 eV up, which is the classical barrier to capture without light. Any error in HSE06's gap passes into these energies. Stiff modes rule the phonons' mean energy, so the Huang–Rhys factor is a lower bound. This isn't the light of a transition within Ta's own d or f shells, which wasn't calculated. This hybrid's light, as it's calculated here, wasn't checked against measurement.", "Where Ta has a partly filled d or f shell, its levels are less sure, since its starting structures and spins come from semilocal functionals, and a hybrid too can misplace such a shell. That near the valence-band top, and at so high a charge, (+2/+1) may not lie in the gap at all, given the error of the correction for the cell's size."], "on DD-RSH-CAM": ["Our DFT code then relaxed the perfect cell and five of the defect's structures in DD-RSH-CAM, on the same lattice. The perfect cell's atoms moved by up to 0.01 Å, which gained 0.00 eV, and the defect's structures were given the same moves beforehand. The valence-band top and the gap of 1.78 eV are DD-RSH-CAM's by our DFT code for the crystal's own cell, whose atoms were relaxed likewise, but on a k-mesh and with its symmetry kept. That hardly changed the gap. DD-RSH-CAM's share of exact exchange falls from 100% at short range to 12% at long range, which is the inverse of the crystal's electronic permittivity, and is half way between at 0.4 Å.", "At each structure's end our DFT code searched for a lower electronic state, with the net spin free. The atoms were held in that search, so it can miss a state that is lower only once they have moved. For the states that count it found none more than 0.03 eV lower.", "With r²SCAN, VASP also relaxed the states that are stable or nearly so in a larger supercell, of 128 atoms whose images lie 16.2 Å apart, and corrected them likewise. That changed their energies by +0.04 eV at +2, +0.01 eV at +1 and +0.01 eV at 0. In that cell they and the perfect crystal were last relaxed with four k-points in place of one, which by itself changed their energies by up to 0.02 eV. DD-RSH-CAM wasn't run in that cell, and its energies at those charges are given the same changes. Any other charge takes the change of the nearest one that was repeated.", "As the Fermi level rises through the gap, the defect's charge goes from +2 to +1, then 0. (+2/+1) lies 0.18 eV above the valence-band top and 1.61 eV below the conduction-band bottom. (+1/0) lies 0.70 eV above the valence-band top and 1.08 eV below the conduction-band bottom. No negative state was found to be stable in the gap (though the crossing (0/−1) lies only 0.19 eV inside the conduction band).", "Counting from the valence-band top, the study from r²SCAN's energies, in HSE06's gap of 1.7 eV, has (+2/+1) at 0.30 eV; (+1/0) at 0.76 eV. That puts (+2/+1) 1.35 eV and (+1/0) 0.89 eV below HSE06's conduction-band bottom.", "At a charge of +2, it has 4 As at 2.50 Å, where Al had 4 As at 2.48 Å. At a charge of +1, with one unpaired electron and 80% of the atoms' spin on one Ta, it has 4 As at 2.53 Å, where Al had 4 As at 2.48 Å. At a charge of 0, with two unpaired electrons and 75% of the atoms' spin on one Ta, it has 4 As at 2.56 Å, where Al had 4 As at 2.48 Å.", "The defect's own relaxation in DD-RSH-CAM gained 0.01 eV at +2, 0.02 eV at +1, 0.02 eV at 0, 0.02 eV at −1 and 0.01 eV at −2.", "At a charge of +1 the defect can capture an electron from the conduction-band bottom, which frees 1.08 eV. The atoms then move, by 1.2 amu^½ Å in mass-weighted distance, and give 0.12 eV to phonons, so the emission peaks at 0.96 eV. Of that relaxation, 0.03 eV is the correction for the cell's size, mostly for the ions' polarisation beyond it. The motion and its forces are only those within the cell. By the forces that set off that motion, the phonons' mean energy is 38 meV, and so the Huang–Rhys factor is 3.3. That makes the band 0.16 eV wide at half its height in the cold, and 0.20 eV at 300 K. The two states' parabolas cross 1.9 eV up, which is the classical barrier to capture without light. Any error in DD-RSH-CAM's gap passes into these energies. Stiff modes rule the phonons' mean energy, so the Huang–Rhys factor is a lower bound. This isn't the light of a transition within Ta's own d or f shells, which wasn't calculated. This hybrid's light, as it's calculated here, wasn't checked against measurement.", "Where Ta has a partly filled d or f shell, its levels are less sure, since its starting structures and spins come from semilocal functionals, and a hybrid too can misplace such a shell. That near the valence-band top, and at so high a charge, (+2/+1) may not lie in the gap at all, given the error of the correction for the cell's size."]}, "run_times": ["HSE06 single point, with a search for lower states, in our DFT code, 2 runs (64 atoms): 121 to 490 s each on 8 vCPUs (AMD EPYC, Intel Xeon).", "HSE06 relaxation, with a search for lower states, in our DFT code, 6 runs (64 atoms): 130 to 1,689 s each on 8 vCPUs (AMD EPYC, Intel Xeon).", "HSE06 band edges of the host in our DFT code (16 atoms): 17 s on 16 vCPUs (AMD EPYC).", "HSE06 relaxation of the host's own cell in our DFT code (16 atoms): 30 s on 8 vCPUs (AMD EPYC).", "HSE06 band edges of the host in our DFT code (16 atoms): 30 s on 8 vCPUs (AMD EPYC).", "DD-RSH-CAM single point, with a search for lower states, in our DFT code, 2 runs (64 atoms): 166 to 733 s each on 8 vCPUs (AMD EPYC, Intel Xeon).", "DD-RSH-CAM relaxation, with a search for lower states, in our DFT code, 6 runs (64 atoms): 114 to 1,282 s each on 8 vCPUs (AMD EPYC, Intel Xeon).", "DD-RSH-CAM band edges of the host in our DFT code (16 atoms): 21 s on 16 vCPUs (AMD EPYC).", "DD-RSH-CAM relaxation of the host's own cell in our DFT code (16 atoms): 45 s on 8 vCPUs (AMD EPYC).", "HSE06 single point of a reference in our DFT code, 2 runs (1 atoms): 11 to 13 s each on 8 vCPUs (AMD EPYC).", "r²SCAN single point, with a search for lower states, in our DFT code, 4 runs (64 atoms): 60 to 203 s each on 8 vCPUs (Intel Xeon).", "r²SCAN single point of a reference in our DFT code, 2 runs (1 atoms): 2 to 4 s each on 8 vCPUs (AMD EPYC).", "G₀W₀ of the host in our DFT code (16 atoms): 87 s on 16 vCPUs (Intel Xeon).", "G₀W₀ of a doped supercell in our DFT code (64 atoms): 96 s on 16 vCPUs (Intel Xeon)."]}